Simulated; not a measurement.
{"formula": "Re2N", "space_group": "P6_3/mmc", "property": "Bader charges", "method": {"name": "r²SCAN, with Bader's analysis of the density", "program": "our DFT code", "known_error": "In our tests on over 100 crystals, our DFT code's and VASP's mean charges of an element differed by 0.01 e in the median, and by about 0.3 e at most, in perchlorates, where our DFT code's match a calculation with all the electrons."}, "notes": ["A Bader charge is not an oxidation state: in a salt it's usually smaller, and in an alloy it also counts how the atoms share the space.", "Our own script averages the atoms' charges, and gives any maximum of the density on a bond between two like atoms of a non-metal or metalloid to those atoms.", "Electrons between the atoms, as in an electride, count as an atom's unless the density has a maximum there.", "The values leave out spin–orbit coupling."], "structure": {"cell": {"a": 2.839, "c": 9.808}, "sites": [["Re", "4f", "1/3", "2/3", 0.6054], ["N", "2c", "1/3", "2/3", 0.25]], "relaxed_in": "r²SCAN", "starting_structure": "a calculated one from the Materials Project"}, "values": {"mean_charges_e": {"Re": 0.68, "N": -1.35}, "mean_basin_volumes_Å3": {"Re": 12.9, "N": 8.5}}, "ground_state": {"method": "r²SCAN", "program": "our DFT code", "energy_above_hull_meV_per_atom": 41, "magnetic_order": "none"}, "run_times": {"this_property": ["Our DFT code, r²SCAN single point with Bader charges (6 atoms, 1,445 k-points): 10 s on 4 vCPUs (AMD EPYC)."]}}